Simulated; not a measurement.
{"formula": "CaSi2B2O8", "space_group": "Pnma", "property": "effective masses", "method": {"name": "r²SCAN without spin–orbit coupling or phonons, as the bare bands' conductivity masses, averaged over each edge's carriers at 300 K", "program": "The DFT code and BoltzTraP2 26.3.1", "known_error": "We have no test on bands as narrow as its holes', whose masses depend strongly on the functional, and whose real carriers often hop as small polarons, while in our tests the electrons' masses of 12 semiconductors were 8% off HSE06's."}, "notes": ["A carrier's mass is the harmonic mean over directions.", "The distance to the next band is the least at one k-point, among the states within 0.1 eV of the edge.", "The remaining notes are on the crystal's structure and ground state.", "The gap in r²SCAN is typically 20 to 30% too narrow, by our tests."], "values": {"electron_mass_mₑ": 0.55, "electron_masses_by_direction_mₑ": {"along a": 0.54, "along b": 0.56, "along c": 0.56}, "electron_density_of_states_mass_mₑ": 0.54, "effective_density_of_conduction_states_at_300_K_per_cm3": 1e+19, "conduction_bottom_at": "Γ", "distance_to_the_next_conduction_band_eV": 0.69, "hole_mass_mₑ": 15, "hole_masses_by_direction_mₑ": {"along b": 9.0, "along a": 19, "along c": 24}, "hole_density_of_states_mass_mₑ": 16, "effective_density_of_valence_states_at_300_K_per_cm3": 1.5e+21, "valence_top_at": "Γ", "distance_to_the_next_valence_band_eV": 0.0}, "structure": {"cell": {"a": 8.038, "b": 7.734, "c": 8.773}, "sites": [["Ca", "4c", 0.1146, 0.25, 0.0769], ["Si", "8d", 0.0531, 0.0556, 0.6925], ["B", "8d", 0.2418, 0.0794, 0.4195], ["O", "4c", 0.3168, 0.25, 0.4288], ["O", "4c", 0.4859, 0.25, 0.8366], ["O", "8d", 0.1009, 0.0786, 0.3142], ["O", "8d", 0.126, 0.0423, 0.865], ["O", "8d", 0.1935, 0.0035, 0.5681]], "relaxed_in": "r²SCAN", "starting_structure": "a measured one from the Crystallography Open Database"}, "ground_state": {"method": "r²SCAN", "program": "dft", "energy_above_hull_meV_per_atom": 0, "magnetic_order": "none"}, "run_times": {"this_property": ["r²SCAN single point with band energies, 5 runs (52 atoms, 3×3×3 k-mesh): from 17 s (bands at 26 k-points) to 64 s (bands at 320 k-points) on 16 vCPUs, summing to 4.1 min.", "BoltzTraP2, band interpolation and Boltzmann transport (52 atoms, 9 bands, 348 irreducible k-points): 7 s on 4 vCPUs (Intel Xeon).", "Together these used 66 vCPU-minutes."]}}